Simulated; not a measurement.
{"formula": "Ti2Zn2Ga", "space_group": "Cmmm", "property": "Bader charges", "method": {"name": "r²SCAN, with Bader's analysis of the density", "program": "our DFT code", "known_error": "In our tests on over 100 crystals, our DFT code's and VASP's mean charges of an element differed by 0.01 e in the median, and by about 0.3 e at most, in perchlorates, where our DFT code's match a calculation with all the electrons."}, "notes": ["A Bader charge is not an oxidation state: in a salt it's usually smaller, and in an alloy it also counts how the atoms share the space.", "Our own script averages the atoms' charges, and gives any maximum of the density on a bond between two like atoms of a non-metal or metalloid to those atoms.", "Electrons between the atoms, as in an electride, count as an atom's unless the density has a maximum there."], "values": {"mean_charges_e": {"Ti": 0.93, "Zn": -0.44, "Ga": -0.99}, "mean_basin_volumes_Å3": {"Ti": 12.1, "Zn": 17.4, "Ga": 18.6}}, "structure": {"cell": {"a": 2.772, "b": 20.281, "c": 2.762}, "sites": [["Ti", "4i", 0, 0.0969, 0], ["Zn", "4j", 0, 0.3041, 0.5], ["Ga", "2c", 0.5, 0, 0.5]], "relaxed_in": "r²SCAN", "starting_structure": "a calculated one from the Alexandria database"}, "ground_state": {"method": "r²SCAN", "program": "our DFT code", "energy_above_hull_meV_per_atom": 135, "magnetic_order": "none"}, "run_times": {"this_property": ["Our DFT code, r²SCAN single point with Bader charges (5 atoms, 1,200 k-points): 16 s on 4 vCPUs (AMD EPYC)."]}}